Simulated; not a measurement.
{"step": "CH3CH(C)NC(CH3)NCH(CH)CH3* → CH3CH(CH)NC(CH3)N* + CH3CHC*", "face": "Co(0001)", "about": "Part of a network of reactions for the thermal atomic layer deposition of Co on itself. The slab was cut from the crystal at rev-vdW-DF2's lattice (a = 2.478, c = 4.003 Å), and is 6.0 Å thick, with its lowest 50% of atoms held. It's a magnet in rev-vdW-DF2, with up to 1.7 μB on an atom, and the learned potentials that proposed its structures take no spin. In rev-vdW-DF2's tests of this slab with Cl, CO and an adatom, a finer k-mesh than the energies' moved an energy of adsorption by up to 0.02 eV (1.2%), a wider cell (where the site was the same) by 0.01 eV (0.7%), and more held layers by 0.02 eV (0.9%), where the percentages are of those energies' mean size. r²SCAN+rVV10 makes the clean slab a stronger magnet than rev-vdW-DF2 does (1.80 μB an atom against 1.67), and can stand apart on it: counted from CH₄ and H₂, it puts a C atom 0.67 eV higher, against at most 0.13 on the pure metals without spin.", "method": "Plane-wave PAW DFT in our DFT code. rev-vdW-DF2 made the structures and vibrations, from starts that learned potentials proposed, and r²SCAN+rVV10, optB88-vdW and RPBE are single points on those structures. optB88-vdW is close kin to rev-vdW-DF2, so their agreement shows little, and RPBE has no dispersion, so it binds large fragments too weakly. A star marks what is adsorbed. Each fragment is alone in its cell on a clean face, where a film that grows is crowded and rough. Energies are electronic, with no zero-point energy unless they say so. The slab is Co100, with its lowest 50 atoms held, in a cell of 1.33 nm² by 22.5 Å, with a dipole correction. Its k-mesh is 2×2 shifted for structures and 2×2 shifted for energies, which are extrapolated from a Gaussian smearing of 0.2 eV. Each energy had a search for lower electronic states. rev-vdW-DF2's also tested for a magnet, and the other methods have spin only where it found one. Wavenumbers are with the slab held still, so by the reduced mass the stretch of a bond to one of its atoms is too low, by up to about half where that atom is much the lighter. Reactants and products are each at their lowest found, and apart, from runs that aren't among those timed here. Atoms count as bonded within 1.22 times the sum of their covalent radii plus 0.1 Å, and hollows of different stacking aren't told apart.", "search": "The learned potential PET-MAD began 18 scans and 40 guesses with the bonds half made, and refined the lowest, which it also tried at 24 other places. Another learned potential climbed from 32 copies of the lowest tops. DFT tried 4 of the lowest paths, and a lower one may exist. Moves between sites and conformers are taken to be faster than the step. One calculator jumped between all these structures, which is the likely cause of any warning on its trajectory's energy.", "known_errors": ["Against 15 barriers of small molecules on Ru, Rh, Ir and NiAl, derived from measurements (three are those of functionals that match molecular beams, one of them RPBE), the mean absolute error was 0.41 eV (46% of the mean size) in rev-vdW-DF2, 0.50 (55%) in r²SCAN+rVV10, 0.35 (39%) in optB88-vdW and 0.16 (18%) in RPBE. On average rev-vdW-DF2 put the 7 from the gas 0.56 eV (77%) too low, the 5 splittings on the surface 0.29 eV (31%) too low and the 3 recombinations 0.28 eV (22%) too high. In rev-vdW-DF2, 29 differences between them of over 0.2 eV (0.87 on average) were 58% off, and 86% had the right sign. So rev-vdW-DF2 missed our pass mark (0.2 eV and 25%, with differences under 50% off and 85% right in sign). RPBE met it. Trends between faces are barely tested. No measured case had a halogen, a precursor or a large ligand, or was on Mo or a silicide.", "A random 162 steps were searched again on PET-MAD alone, about three times as hard and from another seed. In rev-vdW-DF2 its top was over 0.1 eV lower (about 14% of a typical barrier) in 24, and that much higher in 11. Only 10 of the lower ones were converged saddles that lead to the products, and those were at most 0.5 eV lower.", "As a test of the program alone, VASP made r²SCAN+rVV10 single points on the same structures for 1099 steps of smaller fragments without spin. Its barriers differed from our DFT code's by a mean 0.004 eV (0.6% of their mean size), and by at most 0.03."], "outcome": "The top is a saddle that was converged on DFT's forces, with a negative curvature along its mode. DFT relaxations from its two sides gave the structures before and after it. Those could stop at 0.05 eV/Å, so either may be a shelf and no true minimum.", "top_above_the_reactants_eV": {"rev-vdW-DF2": 0.58, "r²SCAN+rVV10": 0.26, "optB88-vdW": 0.62, "RPBE": 0.82, "range": "0.56 eV, 98% of their mean size (0.36 eV without RPBE)"}, "reaction_energy_eV": {"rev-vdW-DF2": -0.54, "r²SCAN+rVV10": -0.9, "optB88-vdW": -0.5, "RPBE": -0.53, "range": "0.40 eV, 65% of their mean size (0.40 eV without RPBE)", "signs": "agree"}, "rates": {"about": "By transition-state theory, at kT/h over the highest in free energy of the top and the two sides, with no tunnelling, diffusion or count of equivalent paths. Where two fragments meet, a constant is per site, and is to be multiplied by both coverages. The adsorbate's atoms vibrate harmonically on a rigid slab, with imaginary modes and those under 50 cm⁻¹ raised to that, which understates the entropy of what is loosely bound.", "°C": [200, 300, 400], "forward": {"rev-vdW-DF2_zero_point_change_to_the_top_eV": -0.11, "rev-vdW-DF2_prefactor_over_the_top_at_300_°C_per_s": "8.7e+12", "log10_rate_constant_per_s": {"rev-vdW-DF2": [7.8, 8.8, 9.5], "r²SCAN+rVV10": [11.3, 11.6, 11.9], "optB88-vdW": [7.4, 8.4, 9.2], "RPBE": [5.2, 6.7, 7.7], "range": [6.1, 4.9, 4.2], "range_without_RPBE": [3.9, 3.2, 2.7]}}, "backward": {"rev-vdW-DF2_zero_point_change_to_the_top_eV": 0.0, "rev-vdW-DF2_prefactor_over_the_top_at_300_°C_per_s": "2.7e+12", "log10_rate_constant_per_s": {"rev-vdW-DF2": [0.5, 2.6, 4.1], "r²SCAN+rVV10": [0.2, 2.3, 3.8], "optB88-vdW": [0.5, 2.6, 4.1], "RPBE": [-1.9, 0.6, 2.4], "range": [2.4, 2.0, 1.7], "range_without_RPBE": [0.3, 0.3, 0.3]}}}, "in_rev-vdW-DF2": {"apart": {"CH3CH(C)NC(CH3)NCH(CH)CH3*": "C to 3 Co (×2); N to 1 Co (×2)", "CH3CH(CH)NC(CH3)N*": "C to 3 Co; N to 2 Co; C to 1 Co; N to 3 Co", "CH3CHC*": "C to 3 Co; C to 1 Co"}, "along_the_path": {"before": {"eV_against_the_top_on_the_structures_mesh": -0.55, "parting_C2–N8_Å": 1.51, "bonded": "C to 3 Co (×2); N to 1 Co; N to 2 Co"}, "top": {"eV_against_the_top_on_the_structures_mesh": 0.0, "parting_C2–N8_Å": 2.01, "bonded": "C to 3 Co (×2); N to 3 Co; C to 1 Co; N to 2 Co"}, "after": {"eV_against_the_top_on_the_structures_mesh": -0.65, "parting_C2–N8_Å": 3.11, "bonded": "C to 3 Co (×2); N to 3 Co; C to 1 Co; N to 1 Co"}}, "at_the_top": {"bonds_to_the_slab_Å": {"C1–Co(s)": [1.84, 1.86, 1.93], "N8–Co(s)": [1.92, 2.05, 2.08], "C9–Co(s)": [2.11], "N14–Co(s)": [1.99, 2.27], "C17–Co(s)": [1.93, 1.98, 2.12]}, "own_bonds_Å": {"C1–C2": 1.43, "C2–C4": 1.5, "N8–C9": 1.38, "C9–C10": 1.5, "C9–N14": 1.37, "N14–C15": 1.49, "C15–C17": 1.53, "C15–C19": 1.53}, "bader_charge_e": -1.6, "bader_charges_e": {"C1": -0.54, "C2": 0.07, "C4": 0.04, "N8": -1.01, "C9": 0.76, "C10": 0.03, "N14": -1.05, "C15": 0.33, "C17": -0.49, "C19": 0.02}, "work_function_eV": {"clean": 5.22, "with_it": 4.0}, "d_band_centre_of_the_bonded_atoms_when_clean_eV": -1.39, "moment_of_the_cell_μB": {"clean": 165.6, "with_it": 162.37}, "largest_move_of_a_slab_atom_Å": 0.12, "wavenumbers_cm-1": "360i 93 103 117 124 146 161 176 197 218 226 243 277 311 354 363 393 428 472 482 487 510 550 564 609 655 797 858 865 911 925 958 988 994 1001 1026 1055 1066 1141 1159 1223 1234 1275 1295 1308 1338 1340 1353 1413 1415 1419 1425 1429 1436 2680 2908 2925 2933 2936 2987 3003 3006 3011 3017 3023 3049", "structure_Å": "C1 0.00 0.00 1.20; C2 0.46 -0.68 2.37; H3 1.34 -0.24 2.86; C4 -0.50 -1.37 3.29; H5 -1.04 -0.60 3.86; H6 0.02 -2.03 4.01; H7 -1.23 -1.96 2.72; N8 1.19 -2.31 1.43; C9 2.13 -3.07 2.09; C10 2.94 -2.53 3.24; H11 3.96 -2.92 3.22; H12 3.00 -1.43 3.16; H13 2.48 -2.79 4.20; N14 2.20 -4.38 1.69; C15 3.04 -5.38 2.42; H16 3.87 -4.87 2.95; C17 3.64 -6.35 1.40; H18 4.37 -7.01 1.96; C19 2.16 -6.09 3.46; H20 1.76 -5.37 4.19; H21 2.76 -6.84 4.00; H22 1.33 -6.59 2.96; Co(s) -1.22 -0.74 0.00; Co(s) 1.40 -0.76 0.10; Co(s) 0.12 1.45 0.07; Co(s) 0.03 -2.91 0.03; Co(s) 2.65 -2.87 0.06; Co(s) 1.29 -5.05 0.06; Co(s) 2.55 -7.19 0.05; Co(s) 5.06 -7.15 0.05; Co(s) 3.88 -5.01 -0.03"}}, "notes": ["Whatever has over nine atoms other than H is in a wider cell than the rest. Each energy is taken against its own cell's clean slab."], "doubts": ["Some of these results are doubtful; see the notes after them."], "notes_on_the_results": {"doubts": ["CH3CH(C)NC(CH3)NCH(CH)CH3* changes the cell's moment by -3.9 μB in rev-vdW-DF2, but by +0.6 in r²SCAN+rVV10, so their magnetic states may differ.", "The top changes the cell's moment by -3.2 μB in rev-vdW-DF2, but by +0.2 in r²SCAN+rVV10, so their magnetic states may differ."]}, "run_times": ["a search for a fragment's poses with the learned potential PET-MAD (122 atoms): 1,430 s on 16 vCPUs (AMD EPYC).", "a search for a step's saddles with the learned potential PET-MAD (122 atoms): 1,592 s on 16 vCPUs (AMD EPYC).", "rev-vdW-DF2 search for a saddle and its ends in our DFT code, with the learned potential PET-MAD choosing the steps, 2 runs (122 atoms): 3,102 to 3,392 s each on 16 vCPUs (AMD EPYC, Intel Xeon).", "rev-vdW-DF2 relaxation of a slab in our DFT code (100 atoms): 225 s on 16 vCPUs (AMD EPYC).", "rev-vdW-DF2 single point on a slab in our DFT code, with a search for lower electronic states, 3 runs (100 to 122 atoms): 259 to 615 s each on 16 vCPUs (AMD EPYC, Intel Xeon).", "r²SCAN+rVV10 single point on a slab in our DFT code, with a search for lower electronic states, 2 runs (100 to 122 atoms): 455 to 645 s each on 16 vCPUs (AMD EPYC).", "optB88-vdW single point on a slab in our DFT code, with a search for lower electronic states, 2 runs (100 to 122 atoms): 285 to 590 s each on 16 vCPUs (AMD EPYC, Intel Xeon).", "RPBE single point on a slab in our DFT code, with a search for lower electronic states, 2 runs (100 to 122 atoms): 281 to 282 s each on 16 vCPUs (AMD EPYC).", "searches for saddles and their ends with a learned potential, and not DFT (122 atoms): 18 s on one shared H100.", "rev-vdW-DF2 force constants of an adsorbate by finite differences in our DFT code, 4 runs (122 atoms): 3,167 to 6,866 s each on 16 vCPUs (Intel Xeon)."]}